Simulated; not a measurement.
{"formula": "Cu8Ge3", "space_group": "C2/m", "property": "relaxed structure and formation energy", "method": {"name": "r²SCAN", "program": "dft", "known_error": "On alloys and other crystals with few anions or none in our tests, it missed measured formation enthalpies by 0.05 eV per atom and volumes by 1.5% on average. Its competing phases and elements may have used one too. Put on one zero, their energies agreed within 0.13 meV per atom in nine of ten, but about one magnetic run in fifty ended in another state."}, "notes": ["A learned potential took the relaxation's first steps, and DFT finished it. No distortion of lower symmetry was looked for, except any that an order of spins or orbitals brings, so the crystal may be unstable against one.", "The hull is built from a list of measured and predicted phases of these elements, in the same method. Most of those were relaxed by a learned potential and then loosely by DFT, which in a few left the potential's cell as it was.", "In our tests the cohesive energies of 22 transition metals missed by 0.4 eV per atom on average, and a compound carries its elements' errors in proportion.", "The states at the Fermi level are averaged over about 0.1 eV.", "A label such as Cu1 counts that element's sites, in the structure's order.", "The formation energy is relative to fcc Cu and diamond Ge.", "Our list of phases has no other structure of this formula, so none was compared."], "structure": {"cell": {"a": 8.15, "b": 3.669, "c": 9.516, "beta": 103.62}, "sites": [["Cu", "4i", 0.1742, 0, 0.2702], ["Cu", "4i", 0.2762, 0, 0.9112], ["Cu", "4i", 0.365, 0, 0.5466], ["Cu", "4i", 0.4511, 0, 0.1804], ["Ge", "2a", 0, 0, 0], ["Ge", "4i", 0.103, 0, 0.6457]], "relaxed_in": "r²SCAN", "before_relaxation": {"source": "a calculated one from the Alexandria database", "space_group": "C2/m", "cell": {"a": 8.224, "b": 3.736, "c": 9.655, "beta": 103.95}, "sites": [["Cu", "4i", 0.1749, 0, 0.2707], ["Cu", "4i", 0.2757, 0, 0.9106], ["Cu", "4i", 0.3642, 0, 0.5458], ["Cu", "4i", 0.4512, 0, 0.1801], ["Ge", "2a", 0, 0, 0], ["Ge", "4i", 0.1011, 0, 0.6453]]}}, "values": {"formation_energy_eV_per_atom": 0.062, "energy_above_hull_meV_per_atom": 62, "cohesive_energy_eV_per_atom": 3.83, "band_gap_eV": 0.0, "states_at_fermi_level_per_eV_per_atom": 0.31, "unenhanced_sommerfeld_coefficient_mJ_per_K2_per_mol_of_atoms": 0.74, "density_g_per_cm3": 8.72, "volume_Å3_per_atom": 12.57, "magnetic_order": "none", "dimensions_of_bonding": 3, "is_polar": false, "nearest_neighbours_Å": {"Cu–Ge": 2.53, "Cu–Cu": 2.56}, "neighbours": {"Cu1": "4 Ge (3 at 2.57 and 1 at 2.63 Å) and 8 Cu at 2.58 to 2.72 Å [cuboctahedron]", "Cu2": "8 Cu at 2.57 to 2.62 Å and 4 Ge (3 at 2.58 and 1 at 2.59 Å) [cuboctahedron]", "Cu3": "5 Ge (1 at 2.53, 2 at 2.65 and 2 at 2.67 Å) and 7 Cu at 2.56 to 2.72 Å [cuboctahedron]", "Cu4": "8 Cu at 2.57 to 2.68 Å and 4 Ge (2 at 2.58 and 2 at 2.61 Å) [cuboctahedron]", "Ge1": "12 Cu (6 at 2.58, 4 at 2.61 and 2 at 2.63 Å) [cuboctahedron]", "Ge2": "11 Cu at 2.53 to 2.67 Å and 1 Ge at 2.88 Å [cuboctahedron]"}, "lowest_mixture_of_other_formulas": [{"formula": "Cu", "share_of_atoms": 0.727}, {"formula": "Ge", "share_of_atoms": 0.273}], "energy_above_that_mixture_meV_per_atom": 62}, "notes_on_the_results": {"notes": ["The relaxed crystal is itself among the listed phases, one from Alexandria.", "No lower state came from starting with parallel spins."]}, "run_times": {"relaxation_and_ground_state": ["The learned potential PET-MAD, first guess at the structure, which DFT may not use (11 atoms): 10 s on 4 vCPUs (AMD EPYC).", "r²SCAN single point, 5 runs (11 atoms): from 15 s (288 k-points, light settings) to 37 s (768 k-points) on 4 vCPUs, summing to 2.0 min.", "r²SCAN relaxation (11 atoms, 288 k-points, 6 steps): 42 s on 4 vCPUs (Intel Xeon 6975P-C).", "r²SCAN relaxation (11 atoms, 768 k-points, 5 steps): 4 s on one H100 GPU.", "r²SCAN single point with band energies (11 atoms, 384 k-points, bands at 432 k-points): 3 s on one H100 GPU.", "Together these used 11 vCPU-minutes and 7 s of an H100."]}}